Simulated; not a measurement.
{"subject": "SiGe with S on 3.12% of the Ge sites (7.3×10²⁰ cm⁻³)", "series": ["Dopants on 3.12% of the Ge sites of SiGe (7.3×10²⁰ cm⁻³)", "S on Ge in SiGe"], "host": {"name": "SiGe", "space_group": "F-43m", "conventional_vectors_ang": {"a": [5.547, 0.0, 0.0], "b": [0.0, 5.547, 0.0], "c": [0.0, 0.0, 5.547]}, "about": "Its lattice was relaxed beforehand in our DFT code, with r²SCAN. It's an ordered model of an alloy whose real crystals are usually disordered.", "conduction_edge_at": "0.83 of the way from Γ to X", "valence_edge_at": "Γ"}, "cell": {"about": "One neutral dopant in a periodic cell with the undoped lattice, so the dopants form an ordered array, all of them substitutional, with no pairs, clusters or compensating defects. It doesn't show whether so much can be dissolved, or how much of it would be active in a real sample. In particular, one neutral dopant can't form a negative DX centre by taking another's electron.", "formula": "Ge31Si32S", "nearest_dopants_apart_ang": 11.1, "vectors_ang": [[11.094, 0.0, 0.0], [0.0, 11.094, 0.0], [0.0, 0.0, 11.094]]}, "structure": {"method": "r²SCAN in VASP 6.6.1 (our patched build), on a k-mesh of 3×3×3, through Γ, with our own optimiser. PBEsol first relaxed 6 starts with no symmetry in a cell of 64 atoms: the dopant on its site, with its neighbours moved out or in, with a bond broken in either of two ways, and shaken. r²SCAN then relaxed the lowest few there, each with the symmetry that it nearly had, and the best once more with no symmetry and a bond stretched. A form with less symmetry is taken only if it's lower by about 0.03 eV. In r²SCAN, a dopant whose valence differs from the replaced atom's began with a moment, and unless one is given lost it, or was lower without it. A hybrid's own relaxation, which wasn't run, might trap a carrier that this leaves free.", "known_error": "The search can miss a lower form for a dopant with two or more spare electrons. ", "site": "Ge site, beside 4 Si", "point_group": "-43m", "keeps_the_site's_symmetry": true, "dopant's_move_ang": 0.0, "bonds_ang": ["Si 2.470", "Si 2.470", "Si 2.470", "Si 2.470"], "the_replaced_atom's_bonds_ang": ["Si 2.402", "Si 2.402", "Si 2.402", "Si 2.402"], "atoms_near_the_dopant_ang": ["S 0.000 0.000 0.000", "Si -1.426 -1.426 1.426", "Si -1.426 1.426 -1.426", "Si 1.426 -1.426 -1.426", "Si 1.426 1.426 1.426", "Ge -0.011 2.773 2.773", "Ge 0.011 2.773 -2.773", "Ge 0.011 -2.773 2.773", "Ge -0.011 -2.773 -2.773", "Ge 2.773 -0.011 2.773", "Ge 2.773 0.011 -2.773", "Ge 2.773 2.773 -0.011", "Ge 2.773 -2.773 0.011", "Ge -2.773 0.011 2.773", "Ge -2.773 -0.011 -2.773", "Ge -2.773 2.773 0.011", "Ge -2.773 -2.773 -0.011"], "other_forms": [{"energy_over_it_eV": -0.01, "site": "Ge site, beside 4 Si", "point_group": "3m", "keeps_the_site's_symmetry": false, "dopant's_move_ang": 0.27, "bonds_ang": ["Si 2.347", "Si 2.347", "Si 2.347", "Si 2.883"], "moment_bohr_magnetons": 0.73}], "notes": ["Another site or form lies close, and the other methods might prefer it."]}, "lattice_strain": {"method": "r²SCAN in VASP 6.6.1 (our patched build): the doped cell's stress, less the undoped cell's and corrected for the plane waves' cutoff and the forces left on its atoms, over the host's stiffness. This is the strain that would free the cell, to first order, averaged over the dopant's orientations. It includes the free carriers' own effect. The bands below are at the undoped lattice, and the gap's further change is the undoped host's under this strain, in r²SCAN.", "known_error": "Against measured lattices, for 17 dopants in Si, Ge, diamond, GaAs, GaSb and two oxides, the median error in the strain over the dopants' density was 0.25 Å³, or 9%, with every sign right, which passed our check. In those oxides, Nb's in SrTiO₃ was 1% too large, and Sn's in In₂O₃ 37% too small. It has no layered host.", "mean_linear_strain_percent": -0.022, "linear_strain_over_the_dopants'_density_ang3": -0.31, "gap's_further_change_eV": -0.001}, "bands": {"method": "Each method is a self-consistent run in VASP 6.6.1 (our patched build) on the structure above, with a Gaussian smearing of 0.08 eV and no spin–orbit coupling. Our own script unfolds its orbitals by projecting them on the host's Bloch states. A doped cell's band edge is where most of the weight of the host's edge state has gone, so the dopant's own states may lie in the gap beyond it. Where the dopant splits degenerate states, an edge or valley is the mean of those that fold onto one k-point of the cell. Changes are from the same cell with no dopant, and an edge's own shift is against the mean potential at the cores of the host's atoms beyond the dopant's neighbours. A share on an atom is that of the weight within all the atoms' spheres. Carriers count as free where over half of their orbital (or 35%, if that gives a whole number of them) lies on the host's few states nearest the edge, or nearly all on its nearest dozen, and the edge itself holds some. Two filled orbitals that share one such state evenly count as one. The plane waves reach 330 eV, with the PAW files Ge_GW, S_GW and Si_GW. Levels are from the doped cell's valence edge, and their ranges are over the k-points that were run. The dopant's own are the states with over a quarter of their weight on it, within the energies that were looked at. For these levels, an edge that isn't well defined is taken as the undoped cell's, aligned by the potential at the cores, or, in a cell with no free carriers or partly filled band, as its lowest empty level, if that is higher.", "known_error": "Which of a dopant's carriers are bound, and its own levels, weren't checked against measurements, and one dopant in a cell can't be a mixture of charge states. Mo on 6.25% of In₂O₃'s In sites has no free electrons here in HSE06, though measured Mo-doped films have 2 to 5×10²⁰ cm⁻³. In our tests on F in ZnO and Al in Si, a cutoff of 620 eV with finer grids moved the meta-GGAs' change of gap, Fermi level and mass by at most 1%. For Al in 54 atoms of Si, a finer k-mesh moved HSE06's by 3%, 1% and under 1%. The array's shape matters. For 147 dopants in two shapes of cell, scaled to one concentration, r²SCAN's change of gap differed by a median of 0.012 eV (28% of it), and for one in ten by over 0.04 eV, or more than its own size.", "HSE06, a screened hybrid": {"k_mesh": "2×2×2, shifted off Γ", "spin": "It was run without spin.", "outcome": "The dopant mixes so strongly with the host's conduction band that its electrons are neither clearly free nor clearly bound, so they are given no number, Fermi level or mass.", "undoped_gap_eV": 1.091, "conduction_edge": {"note": "It isn't well defined, since the dopant spreads its weight over levels that lie well apart.", "split_between": [{"shift_eV": -0.341, "weight_percent": 42}, {"shift_eV": 0.015, "weight_percent": 23}, {"shift_eV": 0.221, "weight_percent": 34}]}, "valence_edge": {"shift_eV": -0.099, "weight_kept_percent": 96, "on_the_dopant_percent": 1.4}, "gap_between_the_cell's_filled_and_empty_bands_at_the_k_points_run_eV": 0.044, "next_valleys": [{"band": "conduction", "at": "L", "from_the_edge_when_undoped_eV": 0.427, "change_eV": null}], "impurity_bands_in_the_gap": [{"range_at_its_few_k_points_eV": [0.46, 1.09], "on_the_dopant_percent": 15, "on_its_neighbours_percent": 35, "can_hold_electrons": 2}], "energies_looked_at_eV": [-1.1, 3.0], "notes": ["Its k-mesh is too coarse to give a wide band's mean level or filling, and may part one such band into several entries."]}, "r²SCAN, a meta-GGA": {"k_mesh": "6×6×6, shifted off Γ", "spin": "It was started with a moment, and lost it.", "outcome": "The dopant mixes so strongly with the host's conduction band that its electrons are neither clearly free nor clearly bound, so they are given no number, Fermi level or mass.", "undoped_gap_eV": 0.774, "conduction_edge": {"note": "It isn't well defined, since the dopant spreads its weight over levels that lie well apart.", "split_between": [{"shift_eV": -0.251, "weight_percent": 51}, {"shift_eV": 0.013, "weight_percent": 15}, {"shift_eV": 0.231, "weight_percent": 32}]}, "valence_edge": {"shift_eV": -0.101, "weight_kept_percent": 95, "on_the_dopant_percent": 1.6}, "next_valleys": [{"band": "conduction", "at": "L", "from_the_edge_when_undoped_eV": 0.421, "change_eV": null}], "impurity_bands_in_the_gap": [{"mean_eV": 0.75, "range_eV": [0.28, 0.94], "filled_percent": 91, "on_the_dopant_percent": 14, "on_its_neighbours_percent": 35, "can_hold_electrons": 2}], "energies_looked_at_eV": [-1.1, 2.1]}, "TASK, a meta-GGA made for band gaps": {"k_mesh": "6×6×6, shifted off Γ", "spin": "It was started with a moment, and lost it.", "outcome": "The dopant mixes so strongly with the host's conduction band that its electrons are neither clearly free nor clearly bound, so they are given no number, Fermi level or mass.", "undoped_gap_eV": 1.105, "conduction_edge": {"note": "It isn't well defined, since the dopant spreads its weight over levels that lie well apart.", "split_between": [{"shift_eV": -0.322, "weight_percent": 46}, {"shift_eV": -0.027, "weight_percent": 14}, {"shift_eV": 0.22, "weight_percent": 38}]}, "valence_edge": {"shift_eV": -0.109, "weight_kept_percent": 96, "on_the_dopant_percent": 1.5}, "gap_between_the_cell's_filled_and_empty_bands_at_the_k_points_run_eV": -0.095, "next_valleys": [{"band": "conduction", "at": "L", "from_the_edge_when_undoped_eV": 0.541, "change_eV": null}], "impurity_bands_in_the_gap": [{"mean_eV": 1.02, "range_eV": [0.56, 1.21], "filled_percent": 94, "on_the_dopant_percent": 15, "on_its_neighbours_percent": 36, "can_hold_electrons": 2}], "energies_looked_at_eV": [-1.0, 2.4], "notes": ["The cell's own gap is negative, as its filled and empty bands overlap."]}, "LAK, a meta-GGA made for gaps and bonding": {"k_mesh": "6×6×6, shifted off Γ", "spin": "It was started with a moment, and lost it.", "outcome": "The dopant mixes so strongly with the host's conduction band that its electrons are neither clearly free nor clearly bound, so they are given no number, Fermi level or mass.", "undoped_gap_eV": 1.112, "conduction_edge": {"note": "It isn't well defined, since the dopant spreads its weight over levels that lie well apart.", "split_between": [{"shift_eV": -0.309, "weight_percent": 41}, {"shift_eV": -0.019, "weight_percent": 19}, {"shift_eV": 0.202, "weight_percent": 38}]}, "valence_edge": {"shift_eV": -0.099, "weight_kept_percent": 96, "on_the_dopant_percent": 1.4}, "gap_between_the_cell's_filled_and_empty_bands_at_the_k_points_run_eV": -0.05, "next_valleys": [{"band": "conduction", "at": "L", "from_the_edge_when_undoped_eV": 0.451, "change_eV": null}], "impurity_bands_in_the_gap": [{"mean_eV": 1.01, "range_eV": [0.57, 1.17], "filled_percent": 95, "on_the_dopant_percent": 15, "on_its_neighbours_percent": 38, "can_hold_electrons": 2}], "energies_looked_at_eV": [-1.1, 2.4], "notes": ["The cell's own gap is negative, as its filled and empty bands overlap."]}}, "run_times": ["PBEsol relaxation of a doped cell in VASP, 6 runs (64 atoms): 195 to 522 s each on 8 vCPUs (AMD EPYC, Intel Xeon).", "r²SCAN relaxation of a doped cell in VASP, 4 runs (64 atoms): 360 to 2,521 s each on 16 vCPUs (AMD EPYC, Intel Xeon).", "r²SCAN relaxation of a doped cell in VASP (64 atoms): 961 s on 32 vCPUs (AMD EPYC).", "r²SCAN bands of the doped cell in VASP (64 atoms): 621 s on 16 vCPUs (AMD EPYC).", "r²SCAN stress of the doped cell in VASP (64 atoms): 1,044 s on 16 vCPUs (AMD EPYC).", "r²SCAN stress of the undoped cell in VASP (64 atoms): 574 s on 16 vCPUs (AMD EPYC).", "r²SCAN bands of the doped cell in VASP (64 atoms): 631 s on 32 vCPUs (AMD EPYC).", "r²SCAN bands of the undoped cell in VASP (64 atoms): 574 s on 16 vCPUs (AMD EPYC).", "r²SCAN bands of the undoped cell with carriers in a uniform background in VASP (64 atoms): 562 s on 16 vCPUs (AMD EPYC).", "TASK bands of the doped cell in VASP (64 atoms): 606 s on 32 vCPUs (AMD EPYC).", "TASK bands of the undoped cell in VASP (64 atoms): 514 s on 16 vCPUs (AMD EPYC).", "TASK bands of the undoped cell with carriers in a uniform background in VASP (64 atoms): 379 s on 16 vCPUs (AMD EPYC).", "LAK bands of the doped cell in VASP (64 atoms): 536 s on 32 vCPUs (AMD EPYC).", "LAK bands of the undoped cell in VASP (64 atoms): 555 s on 16 vCPUs (AMD EPYC).", "HSE06 bands of the doped cell in VASP (64 atoms): 1,127 s on 32 vCPUs (AMD EPYC).", "HSE06 bands of the undoped cell in VASP (64 atoms): 913 s on 32 vCPUs (Intel Xeon).", "HSE06 bands of the undoped cell with carriers in a uniform background in VASP (64 atoms): 1,276 s on 32 vCPUs (AMD EPYC)."]}